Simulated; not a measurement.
{"material": "amorphous Dy₂Hf₂O₇ on GaN", "family": "amorphous insulators on GaN and silicon carbide", "design": {"channel": "GaN", "host": "Hf", "guest": "Dy", "share": 0.5, "nitrogen": 0}, "what": "one cell of amorphous Dy₂Hf₂O₇", "formula": "Dy18Hf18O63", "method": "Quenched from the melt with the learned potential PET-MAD, which also gave the vibrations, and relaxed with its cell in r²SCAN (our DFT code). The gap with vibrations is from one snapshot, so its difference from the gap at rest is noisy. A gap is at Γ. It passes over one filled level for every 20 anions, and up to as many empty ones that are spread over fewer than ten atoms. The optical permittivity is from r²SCAN in VASP.", "check_against_measurements": {"summary": "Barriers for holes were compared with 18 photoemission values from three groups, mostly of simple oxides on GaN. A change of insulator within one group's values was 0.63 eV off, against 1.03 eV for predicting no change, but among the metal oxides alone it was hardly better than predicting no change. Barriers for electrons failed the same check (1.6 eV off, no better than no change), and oxynitrides, the interface's own dipole and the other properties are unchecked.", "properties": {"barrier for holes": {"bar": "missed, with an error in a change of 0.63 eV, where 0.5 was allowed and predicting no change gives 1.03", "least_change_taken_as_resolved": "0.65 eV"}}, "failed": {"barrier for electrons": "an error in a change of 1.63 eV, against a bar of 0.50 and 1.60 for predicting no change"}}, "known_limit": "Against 12 measured cases on GaN and SiC, ten of this method's conduction edges were within about 0.8 eV, as often high as low. MgO's was about 3 eV too low, and that of an oxide of Al and Ti 1.5 eV too high. So a change in the barrier for electrons between insulators was no better than predicting none. Where our DFT code holds a lanthanide's 4f shell in the core, it uses pslibrary's PAW files with an added f projector. That projector was set by agreement with VASP, so a repeat in VASP isn't wholly independent.", "caveats": ["The learned potential treated Dy as Y. DFT has Dy with its 4f shell in the core, so the edges leave out any 4f levels.", "By our own rule, a cell is partly crystallised if its cations' strongest Bragg peak is over half a perfect crystal's. Glassy ones have 0.15 to 0.4 of it, and some lie between.", "The hybrid's gaps of these glasses can miss those of real films by about 2 eV either way. Silica's is 9.9 eV against a measured 8.9 (Afanas'ev and Stesmans, 2000), and MgO's barriers on GaN are 2.3 eV for holes and 0.1 for electrons, against a measured 1.2 and 2.8 (Supardan and colleagues, 2019)."], "quench_ps": 13.8, "partly_crystallised": false, "density_g_cm3": 8.826, "optical_permittivity_zz": 4.006, "gap_ev": {"r2scan": 4.689, "hse06": 5.727, "dielectric_dependent_pbe0": 6.469, "dielectric_dependent_pbe0_with_vibrations": 6.212}, "cations": {"Dy": {"anions_around": 6.778, "median_bond_angstrom": 2.322}, "Hf": {"anions_around": 6.056, "median_bond_angstrom": 2.09}}, "largest_force_left_ev_angstrom": 0.023, "structure_from_learned_potential": {"lattice_angstrom": [[11.161, 0.0, 0.0], [0.0, 11.161, 0.0], [0.0, 0.0, 11.161]], "sites_fractional": [["O", 0.6962, 0.7528, 0.7238], ["Dy", 0.6358, 0.9843, 0.101], ["Dy", 0.1977, 0.2788, 0.7188], ["O", 0.4175, 0.6573, 0.1653], ["O", 0.0568, 0.3511, 0.323], ["O", 0.5105, 0.1239, 0.9332], ["O", 0.9755, 0.8759, 0.0746], ["Dy", 0.5778, 0.7084, 0.4207], ["O", 0.227, 0.3983, 0.1594], ["O", 0.8279, 0.9004, 0.8393], ["Hf", 0.4483, 0.1229, 0.7498], ["O", 0.6175, 0.6236, 0.9029], ["O", 0.951, 0.884, 0.3381], ["O", 0.7279, 0.5972, 0.5011], ["O", 0.3838, 0.2136, 0.1073], ["Dy", 0.844, 0.7546, 0.1925], ["O", 0.9764, 0.3936, 0.0756], ["O", 0.3701, 0.2492, 0.6364], ["Hf", 0.426, 0.9868, 0.4557], ["O", 0.631, 0.1865, 0.1479], ["O", 0.7701, 0.0802, 0.9929], ["Dy", 0.5582, 0.2606, 0.3129], ["O", 0.8132, 0.5945, 0.0325], ["O", 0.0207, 0.3949, 0.8209], ["Hf", 0.9361, 0.0064, 0.9537], ["O", 0.8478, 0.349, 0.4854], ["O", 0.2852, 0.1204, 0.8446], ["O", 0.9165, 0.1365, 0.8123], ["Hf", 0.5254, 0.2855, 0.0295], ["Hf", 0.7996, 0.9868, 0.3906], ["Dy", 0.8524, 0.6937, 0.6182], ["Hf", 0.9112, 0.9889, 0.6987], ["O", 0.4336, 0.5655, 0.4237], ["O", 0.7176, 0.8687, 0.5089], ["O", 0.7264, 0.9048, 0.2521], ["O", 0.5838, 0.2421, 0.7514], ["O", 0.1965, 0.1149, 0.1176], ["Dy", 0.643, 0.4555, 0.7973], ["O", 0.0556, 0.9478, 0.8278], ["O", 0.7848, 0.3109, 0.7163], ["O", 0.1994, 0.5828, 0.3058], ["Hf", 0.0729, 0.4978, 0.2029], ["Dy", 0.8258, 0.2492, 0.1316], ["O", 0.2579, 0.4606, 0.6346], ["Hf", 0.801, 0.4962, 0.3713], ["Hf", 0.346, 0.8267, 0.1916], ["Dy", 0.1356, 0.2858, 0.0134], ["O", 0.5276, 0.0607, 0.5854], ["Hf", 0.3621, 0.505, 0.2622], ["Hf", 0.7662, 0.7285, 0.8941], ["O", 0.5058, 0.4174, 0.1784], ["Dy", 0.3238, 0.8214, 0.683], ["O", 0.0505, 0.2852, 0.5914], ["O", 0.2077, 0.8822, 0.2887], ["Hf", 0.9272, 0.4038, 0.6636], ["Hf", 0.7386, 0.181, 0.8423], ["O", 0.9355, 0.5854, 0.2893], ["O", 0.8961, 0.1293, 0.2887], ["O", 0.9784, 0.5499, 0.5656], ["O", 0.201, 0.7404, 0.5501], ["Hf", 0.9503, 0.527, 0.9351], ["Dy", 0.2539, 0.222, 0.2813], ["O", 0.6724, 0.1156, 0.395], ["Hf", 0.615, 0.8996, 0.6654], ["O", 0.8277, 0.5369, 0.7709], ["Dy", 0.348, 0.5204, 0.8251], ["O", 0.082, 0.6017, 0.0449], ["Hf", 0.4253, 0.41, 0.5492], ["Dy", 0.1199, 0.7777, 0.9356], ["O", 0.9879, 0.1439, 0.0572], ["Dy", 0.1616, 0.5657, 0.5017], ["Dy", 0.0551, 0.0063, 0.2105], ["Dy", 0.6941, 0.2059, 0.5667], ["O", 0.2501, 0.8875, 0.0397], ["O", 0.4697, 0.9381, 0.7756], ["O", 0.7066, 0.8051, 0.0437], ["O", 0.4902, 0.5045, 0.6868], ["Dy", 0.6036, 0.58, 0.0904], ["O", 0.4089, 0.1223, 0.3476], ["O", 0.4482, 0.9536, 0.1142], ["Hf", 0.9832, 0.2234, 0.4283], ["O", 0.7112, 0.3209, 0.9597], ["O", 0.4838, 0.8163, 0.5684], ["O", 0.4928, 0.4353, 0.9375], ["O", 0.9698, 0.853, 0.6], ["Dy", 0.1164, 0.8951, 0.4661], ["O", 0.7252, 0.0486, 0.704], ["O", 0.7409, 0.3746, 0.2606], ["O", 0.6921, 0.6328, 0.2674], ["O", 0.2809, 0.9737, 0.5564], ["O", 0.4587, 0.8529, 0.3349], ["O", 0.3517, 0.3604, 0.3789], ["O", 0.5803, 0.3432, 0.4913], ["Hf", 0.3354, 0.0577, 0.014], ["O", 0.2491, 0.3672, 0.8816], ["O", 0.9541, 0.6954, 0.8624], ["O", 0.8923, 0.0864, 0.5344], ["O", 0.266, 0.6996, 0.8264], ["O", 0.1201, 0.1077, 0.3824]]}, "structure_after_r2scan": {"lattice_angstrom": [[11.179, 0.12, 0.783], [0.12, 10.834, 0.255], [0.783, 0.255, 11.163]], "sites_fractional": [["O", 0.7629, 0.816, 0.704], ["Dy", 0.6401, 0.9869, 0.0617], ["Dy", 0.1331, 0.2621, 0.7445], ["O", 0.4251, 0.6595, 0.1722], ["O", 0.072, 0.3148, 0.3133], ["O", 0.5527, 0.1438, 0.9185], ["O", 0.9828, 0.8903, 0.0791], ["Dy", 0.531, 0.6831, 0.4907], ["O", 0.2432, 0.4025, 0.1635], ["O", 0.8983, 0.8889, 0.8487], ["Hf", 0.4431, 0.1538, 0.7628], ["O", 0.6327, 0.6374, 0.8808], ["O", 0.896, 0.8375, 0.3444], ["O", 0.7046, 0.5927, 0.5064], ["O", 0.3643, 0.1919, 0.0971], ["Dy", 0.8254, 0.7502, 0.1815], ["O", 0.9901, 0.3685, 0.0959], ["O", 0.3422, 0.2592, 0.6556], ["Hf", 0.4787, 0.9991, 0.4618], ["O", 0.6301, 0.1814, 0.1262], ["O", 0.8157, 0.1064, 0.9614], ["Dy", 0.5531, 0.2609, 0.2958], ["O", 0.8197, 0.5639, 0.0057], ["O", 0.979, 0.3982, 0.7907], ["Hf", 0.0017, 0.0124, 0.9219], ["O", 0.8429, 0.3515, 0.4665], ["O", 0.2928, 0.1607, 0.8871], ["O", 0.0337, 0.0615, 0.7277], ["Hf", 0.5038, 0.2996, 0.0207], ["Hf", 0.7777, 0.9859, 0.3682], ["Dy", 0.8542, 0.7147, 0.5349], ["Hf", 0.8908, 0.9714, 0.6833], ["O", 0.3845, 0.573, 0.4251], ["O", 0.6619, 0.8834, 0.5015], ["O", 0.7179, 0.9282, 0.2221], ["O", 0.5711, 0.2792, 0.7266], ["O", 0.1689, 0.0899, 0.135], ["Dy", 0.6305, 0.4854, 0.7613], ["O", 0.1814, 0.9444, 0.9005], ["O", 0.782, 0.3183, 0.7003], ["O", 0.1822, 0.5807, 0.308], ["Hf", 0.0611, 0.4847, 0.2311], ["Dy", 0.8409, 0.2292, 0.1252], ["O", 0.2355, 0.4734, 0.625], ["Hf", 0.7477, 0.4837, 0.3591], ["Hf", 0.3608, 0.8178, 0.2357], ["Dy", 0.1817, 0.2803, 0.0271], ["O", 0.5421, 0.07, 0.6151], ["Hf", 0.3481, 0.5025, 0.2569], ["Hf", 0.8111, 0.7094, 0.8645], ["O", 0.503, 0.4186, 0.1589], ["Dy", 0.3154, 0.8527, 0.747], ["O", 0.0384, 0.2818, 0.5777], ["O", 0.2057, 0.8389, 0.3576], ["Hf", 0.9205, 0.4301, 0.6329], ["Hf", 0.7191, 0.207, 0.8451], ["O", 0.9022, 0.5682, 0.2922], ["O", 0.9021, 0.1105, 0.2759], ["O", 0.9951, 0.5724, 0.5265], ["O", 0.2212, 0.7665, 0.618], ["Hf", 0.9887, 0.4956, 0.9442], ["Dy", 0.2532, 0.2048, 0.2838], ["O", 0.6374, 0.1124, 0.3982], ["Hf", 0.6051, 0.9082, 0.6921], ["O", 0.8192, 0.576, 0.7172], ["Dy", 0.3175, 0.5233, 0.7984], ["O", 0.0707, 0.5868, 0.0778], ["Hf", 0.3973, 0.4057, 0.5403], ["Dy", 0.1307, 0.7543, 0.9883], ["O", 0.0438, 0.1855, 0.9359], ["Dy", 0.1833, 0.6253, 0.5049], ["Dy", 0.0688, 0.9419, 0.2468], ["Dy", 0.6863, 0.2225, 0.56], ["O", 0.2313, 0.8555, 0.1192], ["O", 0.4569, 0.963, 0.8246], ["O", 0.7212, 0.7896, 0.0237], ["O", 0.4754, 0.5228, 0.6455], ["Dy", 0.6194, 0.5832, 0.0725], ["O", 0.4083, 0.1052, 0.3456], ["O", 0.4445, 0.9418, 0.1121], ["Hf", 0.9752, 0.2097, 0.4354], ["O", 0.6725, 0.3632, 0.9349], ["O", 0.4896, 0.7852, 0.6551], ["O", 0.4387, 0.4188, 0.9056], ["O", 0.9827, 0.8601, 0.5703], ["Dy", 0.1659, 0.9367, 0.5259], ["O", 0.7233, 0.0564, 0.7375], ["O", 0.7356, 0.353, 0.2428], ["O", 0.6713, 0.6228, 0.2596], ["O", 0.33, 0.9973, 0.5866], ["O", 0.4581, 0.8413, 0.3767], ["O", 0.3577, 0.346, 0.3717], ["O", 0.5812, 0.3679, 0.4598], ["Hf", 0.3076, 0.0171, 0.0206], ["O", 0.1673, 0.4156, 0.8841], ["O", 0.9985, 0.6675, 0.8696], ["O", 0.8491, 0.0806, 0.5196], ["O", 0.2881, 0.6966, 0.8739], ["O", 0.1125, 0.0814, 0.3938]]}, "run_times": ["r²SCAN and HSE06 on the channel's crystal in our DFT code (4 atoms): 11 s on 16 vCPUs (Intel Xeon).", "melt, quench and vibrations of the glass with PET-MAD, 6 runs (99 atoms): 1,688 to 2,262 s each on 4 vCPUs (AMD EPYC).", "r²SCAN relaxation of the glass in our DFT code, 6 runs (99 atoms): 169 to 679 s each on 16 vCPUs (Intel Xeon).", "levels of the glass in our DFT code, once with HSE06 and twice with dielectric-dependent PBE0, 6 runs (99 atoms): 521 to 1,152 s each on 16 vCPUs (Intel Xeon).", "melt and quench of the insulator on the channel with PET-MAD, 10 runs (276 atoms): 483 to 1,301 s each on 16 vCPUs (AMD EPYC, Intel Xeon).", "r²SCAN relaxation of the stack in our DFT code, 10 runs (366 atoms): 375 to 997 s each on 16 vCPUs (Intel Xeon)."]}